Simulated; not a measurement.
{"material": "amorphous Zr₆₇Ni₂₆Al₇", "family": "amorphous metals", "design": {"base": "Zr", "second": "Al", "second_percent": 7, "third": "Ni", "third_percent": 26, "fourth": null, "fourth_percent": 0}, "nominal_atomic_percent": {"Al": 7.0, "Ni": 26.0, "Zr": 67.0}, "method": "One cell of this glass, which learned potentials quenched from the melt and DFT then relaxed. One cell's values scatter about the glass's. So fast a quench leaves more disorder than a real glass has, and the composition may really crystallise or unmix. VASP then calculated the cells in r²SCAN at one k-point, without spin. A cell counts as relaxed if no force is over 0.15 eV/Å. For the moduli, our DFT code relaxed the atoms of this cell further, to a tolerance of 0.01 eV/Å, in r²SCAN at one k-point, at VASP's volume and with spin treated as in VASP. Atoms moved by up to 0.19 Å, so the moduli are of a slightly different structure from the other values'. Our DFT code then relaxed the atoms again under each of six strains, at ±1%. A cell gives no moduli if an atom then moves by over 0.15 Å. One k-point is coarse for a metal, so a finer mesh could move the moduli either way. The moduli are Voigt's averages, an upper bound. Neighbours are counted within the mean of their solid-angle shells, and their means are over the atoms. The mean bond length averages each kind of bond's median. The formation energy is from the elements' crystals and molecules, whose runs had their own cutoff and k-meshes, with no correction.", "check_against_measurements": {"summary": "Against measurements on amorphous metals, this method's mean error, and its root-mean-square error in a change, were: density 3% high and 9% (31 cases); Young's modulus 9% low and 17% (58 cases, and 2 with no value). Over amorphous materials of all sorts, they were 1% high and 2% for 50 bond lengths, and 1% high and 13% for 53 coordination numbers. No formation energy or thermal conductivity was compared. Magnetisations were compared almost only for alloys rich in Fe, Co and Ni. The spins start parallel, so a dilute alloy can keep a moment here and really be no ferromagnet, as Co₄₅Y₅₅ did, with 0.12 T. Moduli for which DFT relaxed the atoms under strain, as here, weren't compared with measurements. In those that were, a learned potential proposed how the atoms shift, which relaxes them less fully, and so gives stiffer values. So this record's method is probably further below measured moduli, on average, than that comparison shows.", "properties": {"density": {"bar": "missed, with an error in a change of 9%, against a bar of 5.5% and 80% for predicting no change", "least_change_taken_as_resolved": "10%"}, "Young's modulus": {"bar": "unchecked", "least_change_taken_as_resolved": "22%"}}}, "atoms_in_the_cell": {"Al": 6, "Ni": 26, "Zr": 66}, "density_g_per_cm3": 6.809, "youngs_modulus_gpa": 73.454, "mean_coordination": 12.286, "mean_bond_length_angstrom": 3.011, "formation_energy_ev_per_atom": -0.182, "bulk_modulus_gpa": 108.16, "shear_modulus_gpa": 26.483, "failures": [], "structure_from_the_learned_potential": {"cubic_cell_side_angstrom": 12.342, "positions_angstrom": {"Al": [[7.092, 5.158, 7.214], [3.773, 9.068, 6.231], [2.438, 11.529, 5.774], [6.794, 7.691, 10.501], [0.45, 3.886, 5.876], [11.596, 7.968, 6.734]], "Ni": [[1.549, 12.29, 7.883], [4.682, 8.318, 11.952], [6.871, 0.135, 5.44], [0.086, 7.081, 11.961], [4.852, 11.221, 5.593], [3.795, 8.034, 3.961], [1.214, 6.911, 8.482], [6.963, 7.748, 0.629], [1.343, 2.595, 0.704], [9.855, 2.166, 9.283], [5.33, 9.079, 1.969], [3.635, 7.222, 7.993], [1.96, 5.307, 0.897], [1.563, 1.638, 5.846], [10.155, 0.338, 11.182], [4.832, 2.772, 9.371], [5.005, 3.833, 7.092], [1.361, 10.114, 1.587], [3.782, 11.068, 7.845], [1.164, 6.429, 3.169], [10.8, 9.9, 7.921], [6.939, 4.265, 1.87], [3.411, 5.669, 3.515], [2.447, 11.26, 9.94], [8.354, 2.051, 5.088], [6.176, 0.356, 0.142]], "Zr": [[1.076, 9.082, 4.454], [5.262, 5.466, 9.323], [9.469, 7.863, 11.875], [4.881, 6.361, 5.803], [11.682, 5.336, 7.918], [10.378, 8.93, 4.363], [0.734, 4.949, 10.735], [6.816, 2.054, 7.311], [11.946, 8.062, 1.839], [4.82, 0.207, 10.225], [8.27, 6.799, 5.327], [3.369, 10.555, 3.253], [1.362, 9.393, 11.324], [7.815, 0.661, 10.178], [6.408, 8.187, 7.609], [9.412, 0.366, 7.363], [1.469, 0.666, 3.4], [1.108, 3.726, 3.01], [8.808, 10.032, 9.639], [9.533, 3.713, 6.622], [7.887, 3.783, 9.54], [8.993, 6.935, 8.552], [2.512, 4.353, 8.198], [1.797, 6.542, 5.872], [4.535, 1.13, 4.415], [5.957, 6.617, 2.836], [6.948, 1.853, 2.548], [11.559, 11.12, 2.82], [8.708, 9.729, 6.547], [6.598, 4.02, 4.654], [1.021, 12.271, 0.164], [5.986, 2.863, 11.877], [9.381, 3.662, 3.174], [9.111, 6.575, 2.416], [2.789, 6.811, 10.578], [4.999, 5.863, 0.124], [4.255, 3.735, 2.218], [10.857, 10.394, 12.249], [1.516, 9.508, 7.961], [3.825, 10.637, 0.208], [11.192, 1.75, 4.792], [6.251, 9.203, 4.65], [12.161, 2.04, 7.908], [8.396, 9.428, 2.215], [6.418, 11.296, 7.768], [2.088, 1.481, 9.993], [2.819, 7.722, 1.549], [10.342, 5.085, 10.579], [8.677, 12.211, 0.962], [11.913, 11.388, 6.112], [11.907, 11.621, 9.536], [8.916, 11.952, 4.142], [6.73, 10.225, 11.903], [7.894, 5.437, 12.162], [11.56, 8.082, 9.685], [3.809, 1.058, 1.229], [3.77, 1.332, 7.387], [6.141, 11.459, 2.602], [3.215, 3.726, 11.493], [3.241, 3.703, 5.261], [4.361, 9.313, 9.607], [11.283, 5.91, 4.458], [9.031, 2.793, 0.009], [11.77, 2.319, 11.093], [11.198, 1.567, 1.748], [11.436, 4.901, 1.135]]}}, "structure_relaxed_by_dft": {"cubic_cell_side_angstrom": 12.342, "positions_angstrom": {"Al": [[7.042, 5.297, 7.231], [3.758, 9.043, 6.194], [2.49, 11.499, 5.79], [6.969, 7.69, 10.428], [0.676, 3.862, 5.929], [11.621, 7.93, 6.65]], "Ni": [[1.537, 12.262, 7.928], [4.796, 8.205, 11.843], [7.002, 0.104, 5.365], [0.061, 6.804, 11.791], [4.965, 11.073, 5.621], [3.729, 8.034, 3.893], [1.194, 6.779, 8.512], [7.053, 7.845, 0.558], [1.204, 2.556, 0.697], [9.676, 2.418, 9.37], [5.349, 9.023, 1.877], [3.498, 7.264, 7.994], [1.819, 5.308, 0.752], [1.652, 1.611, 5.955], [9.73, 0.024, 10.672], [4.871, 2.82, 9.558], [4.933, 4.041, 7.308], [1.329, 9.986, 1.563], [3.826, 11.06, 7.822], [1.373, 6.501, 3.201], [10.794, 9.845, 7.812], [6.955, 4.29, 1.914], [3.605, 5.637, 3.62], [2.521, 11.146, 9.946], [8.379, 2.121, 5.126], [6.252, 0.411, 0.192]], "Zr": [[1.154, 9.072, 4.421], [5.108, 5.804, 9.323], [9.596, 7.864, 11.766], [4.854, 6.419, 5.788], [11.646, 5.309, 7.788], [10.44, 8.942, 4.271], [0.56, 4.329, 10.504], [6.668, 2.189, 7.11], [12.033, 7.93, 1.72], [4.709, 0.274, 10.357], [8.334, 6.821, 5.32], [3.349, 10.619, 3.132], [1.19, 9.399, 11.373], [7.577, 0.946, 9.984], [6.45, 8.336, 7.524], [9.371, 0.456, 7.431], [1.491, 0.777, 3.533], [1.207, 3.824, 2.993], [8.815, 10.075, 9.467], [9.378, 3.759, 6.812], [7.517, 4.039, 9.682], [9.085, 7.024, 8.365], [2.482, 4.277, 8.301], [1.824, 6.492, 5.882], [4.605, 0.953, 4.546], [5.993, 6.629, 2.728], [6.986, 1.838, 2.734], [11.65, 11.101, 2.859], [8.68, 9.874, 6.396], [6.627, 4.203, 4.597], [1.135, 12.217, 0.406], [5.986, 2.864, 12.109], [9.366, 3.733, 3.226], [9.192, 6.639, 2.47], [2.538, 6.775, 10.682], [5.04, 5.811, 0.039], [4.256, 3.76, 2.219], [10.782, 10.465, 12.274], [1.533, 9.472, 7.974], [3.902, 10.5, 0.159], [11.203, 1.918, 5.087], [6.248, 9.145, 4.525], [12.161, 2.082, 8.07], [8.453, 9.475, 2.067], [6.434, 11.435, 7.768], [1.883, 1.357, 10.113], [2.9, 7.621, 1.483], [10.273, 5.031, 10.456], [8.773, 0.057, 0.853], [11.909, 11.42, 6.127], [11.909, 11.478, 9.504], [9.086, 12.122, 4.121], [6.826, 10.346, 11.763], [8.036, 5.506, 0.02], [11.592, 8.029, 9.593], [3.897, 0.956, 1.39], [3.733, 1.337, 7.576], [6.183, 11.436, 2.552], [3.119, 3.677, 11.584], [3.411, 3.631, 5.294], [4.41, 9.277, 9.571], [11.409, 5.905, 4.418], [8.95, 2.812, 0.002], [11.447, 1.769, 11.349], [11.194, 1.641, 2.103], [11.41, 4.785, 1.015]]}}, "run_times": ["tight r²SCAN relaxation in our DFT code, 6 runs (98 to 102 atoms): 45 to 213 s each on 16 vCPUs (AMD EPYC, Intel Xeon).", "r²SCAN relaxations in our DFT code at a strain of each sign, 36 runs (98 to 102 atoms): 78 to 356 s each on 16 vCPUs (AMD EPYC, Intel Xeon)."]}